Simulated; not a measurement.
{"material": "amorphous Ta₆₄Nb₁₆Ti₁₃La₇ oxide", "family": "optical oxide films and glasses", "design": {"base": "Ta", "second": "Ti", "second_percent": 13, "third": "Nb", "third_percent": 16, "fourth": "La", "fourth_percent": 7}, "nominal_atomic_percent": {"La": 2.08, "Nb": 4.75, "O": 70.28, "Ta": 19.02, "Ti": 3.86}, "method": "One cell of this glass, which learned potentials quenched from the melt and DFT then relaxed. One cell's values scatter about the glass's. Springs kept the hot anions from pairing. So fast a quench leaves more disorder than a real glass has, and the composition may really crystallise or unmix. VASP then calculated the cells in r²SCAN+rVV10 at one k-point, without spin. A cell counts as relaxed if no force is over 0.15 eV/Å. A learned potential proposes how the ions follow a strain or a field, and directions in which it slides are pinned. That can leave one cell's modulus a fifth too high. The moduli are Voigt's averages, an upper bound. Neighbours are counted within 1.32 times the cation's usual distance to its three nearest anions, and their means are over the cations. The mean bond length averages each kind of bond's median. The formation energy is from the elements' crystals and molecules, whose runs had their own cutoff and k-meshes, with no correction. The electrons' responses are plain r²SCAN's. The spectrum is of independent electrons on a finer mesh, with the empty bands raised by HSE06's shift. Tauc's line is fitted where α is 30,000 to 200,000 per cm, and no gap is given where it ends well below the cells' lowest transitions. The index is at 633 nm, from ε∞ in a finite field, with that spectrum's dispersion.", "check_against_measurements": {"summary": "Against measurements on dense films and bulk glasses of oxides and oxynitrides, this method's mean error, and its root-mean-square error in a change, were: density 1% low and 5% (45 cases); Young's modulus 18% low and 21% (29 cases); index 1% high and 3% (34 cases); dielectric constant κ 3% low and 37% (76 cases); Tauc gap 13% low and 23% (31 cases, and 1 with no value). Over amorphous materials of all sorts, they were 1% high and 2% for 50 bond lengths, and 1% high and 13% for 53 coordination numbers. No formation energy or thermal conductivity was compared.", "properties": {"density": {"bar": "met", "least_change_taken_as_resolved": "12%"}, "Young's modulus": {"bar": "missed, with an error in a change of 21% (23% among films), against a bar of 11% and 64% for predicting no change", "least_change_taken_as_resolved": "26%"}, "refractive index": {"bar": "missed, with an error in a change of 4.1% among films, against a bar of 3.5% and 19% for predicting no change", "least_change_taken_as_resolved": "7%"}, "dielectric constant κ": {"bar": "missed, with an error in a change of 37% (45% among films), against a bar of 15% and 90% for predicting no change", "least_change_taken_as_resolved": "57%"}, "Tauc gap": {"bar": "missed, with an error in a change of 23%, against a bar of 9% and 39% for predicting no change", "least_change_taken_as_resolved": "26%"}, "mean bond length": {"bar": "missed, with an error in a change of 2.7% among films, against a bar of 2% and 22% for predicting no change", "least_change_taken_as_resolved": "4%"}, "mean coordination number": {"bar": "missed, with an error in a change of 13% (15% among films), against a bar of 10% and 69% for predicting no change", "least_change_taken_as_resolved": "17%"}}}, "atoms_in_the_cell": {"La": 2, "Nb": 4, "O": 71, "Ta": 20, "Ti": 4}, "density_g_per_cm3": 6.967, "youngs_modulus_gpa": 93.596, "mean_coordination": 5.833, "mean_bond_length_angstrom": 1.999, "formation_energy_ev_per_atom": -3.107, "static_dielectric_constant": 23.659, "refractive_index": 2.19, "tauc_gap_ev": 4.399, "bulk_modulus_gpa": 80.015, "shear_modulus_gpa": 35.859, "electronic_dielectric_constant": 4.582, "hse06_gap_between_levels_at_gamma_ev": 4.604, "failures": [], "structure_from_the_learned_potential": {"cubic_cell_side_angstrom": 11.019, "positions_angstrom": {"La": [[4.943, 1.326, 2.512], [4.405, 9.766, 5.273]], "Nb": [[1.409, 1.046, 5.049], [2.709, 4.435, 5.121], [8.167, 10.734, 0.567], [2.177, 7.666, 1.7]], "O": [[6.211, 6.76, 1.673], [9.687, 10.041, 10.147], [0.348, 0.177, 8.795], [2.22, 4.358, 10.184], [5.316, 6.027, 4.256], [2.537, 9.789, 9.705], [5.77, 2.573, 0.377], [10.856, 0.239, 5.731], [7.916, 5.587, 5.164], [9.572, 10.353, 1.679], [7.491, 8.679, 0.737], [2.302, 10.561, 4.858], [3.246, 2.441, 1.009], [9.166, 6.538, 2.033], [1.079, 6.511, 2.53], [3.05, 1.995, 9.44], [5.695, 0.713, 4.797], [8.143, 7.139, 7.553], [4.664, 4.537, 9.112], [6.048, 4.023, 2.485], [4.534, 10.041, 2.814], [2.81, 8.543, 6.721], [10.503, 5.563, 4.307], [8.278, 1.615, 0.773], [2.015, 9.247, 2.662], [0.586, 8.827, 0.653], [4.672, 10.846, 7.353], [9.329, 1.897, 8.654], [4.243, 5.016, 0.549], [9.392, 9.701, 7.288], [1.342, 0.308, 0.946], [3.401, 4.541, 3.362], [8.361, 10.858, 4.773], [0.355, 2.49, 0.195], [9.179, 3.84, 2.386], [10.695, 9.348, 3.817], [10.995, 5.254, 0.51], [2.48, 7.085, 10.915], [2.218, 1.32, 6.807], [1.967, 6.059, 5.643], [0.503, 3.119, 8.276], [4.593, 8.761, 0.44], [3.984, 3.962, 6.386], [6.4, 2.99, 5.953], [7.711, 4.782, 0.478], [7.591, 0.076, 9.719], [1.409, 3.174, 5.204], [6.937, 6.417, 9.662], [9.003, 2.584, 5.973], [7.502, 0.543, 7.273], [6.137, 9.248, 8.848], [5.946, 8.277, 6.384], [2.192, 6.096, 8.287], [6.616, 10.685, 1.686], [2.723, 1.679, 3.405], [3.855, 7.235, 2.423], [9.669, 4.425, 9.433], [10.046, 5.337, 7.144], [4.451, 7.39, 9.033], [7.369, 2.087, 3.314], [10.892, 7.854, 6.058], [5.84, 5.888, 6.968], [0.843, 3.672, 2.504], [0.567, 8.2, 8.639], [7.721, 4.214, 7.92], [6.301, 8.376, 3.772], [9.273, 6.951, 10.258], [5.633, 2.363, 8.532], [0.37, 0.926, 3.165], [4.966, 0.067, 10.121], [8.534, 8.022, 5.069]], "Ta": [[5.935, 0.488, 8.454], [6.61, 6.985, 5.113], [10.625, 5.113, 2.397], [4.813, 5.44, 2.344], [7.598, 3.247, 1.551], [1.52, 7.39, 7.036], [5.758, 8.881, 1.989], [0.369, 3.983, 10.206], [5.725, 3.971, 7.367], [7.971, 6.75, 0.66], [9.68, 9.698, 5.353], [3.36, 5.88, 9.754], [6.237, 7.502, 8.193], [9.576, 6.41, 5.631], [9.466, 3.415, 7.547], [9.163, 0.034, 8.539], [7.361, 1.5, 5.081], [1.59, 2.018, 1.86], [0.388, 10.205, 2.242], [0.693, 9.539, 9.874]], "Ti": [[4.358, 9.417, 9.838], [4.29, 3.066, 10.516], [1.65, 1.6, 8.438], [8.626, 5.956, 8.903]]}}, "structure_relaxed_by_dft": {"cubic_cell_side_angstrom": 11.007, "positions_angstrom": {"La": [[4.926, 1.346, 2.524], [4.42, 9.744, 5.262]], "Nb": [[1.427, 1.062, 5.006], [2.696, 4.446, 5.127], [8.133, 10.713, 0.569], [2.182, 7.659, 1.721]], "O": [[6.212, 6.761, 1.669], [9.683, 10.071, 10.171], [0.318, 0.187, 8.77], [2.26, 4.309, 10.159], [5.346, 6.027, 4.238], [2.532, 9.816, 9.704], [5.769, 2.579, 0.385], [10.846, 0.221, 5.695], [7.923, 5.562, 5.169], [9.501, 10.316, 1.715], [7.471, 8.674, 0.727], [2.318, 10.558, 4.85], [3.23, 2.393, 0.968], [9.182, 6.53, 2.03], [1.1, 6.496, 2.568], [3.066, 1.971, 9.387], [5.68, 0.721, 4.79], [8.132, 7.116, 7.531], [4.687, 4.535, 9.114], [6.039, 4.011, 2.493], [4.51, 10.034, 2.83], [2.811, 8.548, 6.766], [10.514, 5.514, 4.311], [8.275, 1.604, 0.763], [2.026, 9.265, 2.634], [0.552, 8.77, 0.681], [4.641, 10.86, 7.34], [9.294, 1.92, 8.657], [4.237, 5.04, 0.548], [9.36, 9.682, 7.293], [1.242, 0.268, 0.863], [3.395, 4.557, 3.366], [8.336, 10.82, 4.782], [0.359, 2.484, 0.151], [9.175, 3.845, 2.386], [10.684, 9.279, 3.805], [0.018, 5.259, 0.498], [2.469, 7.082, 10.918], [2.2, 1.323, 6.78], [1.974, 6.068, 5.671], [0.51, 3.112, 8.25], [4.571, 8.752, 0.432], [3.987, 3.958, 6.38], [6.404, 2.971, 5.97], [7.71, 4.789, 0.488], [7.578, 0.062, 9.694], [1.398, 3.184, 5.2], [6.947, 6.427, 9.667], [9.006, 2.569, 5.956], [7.489, 0.567, 7.255], [6.108, 9.255, 8.806], [5.947, 8.269, 6.381], [2.161, 6.089, 8.323], [6.561, 10.684, 1.665], [2.69, 1.688, 3.39], [3.878, 7.256, 2.435], [9.667, 4.426, 9.42], [10.067, 5.339, 7.153], [4.448, 7.375, 9.035], [7.378, 2.08, 3.306], [10.879, 7.857, 6.063], [5.827, 5.894, 6.968], [0.838, 3.635, 2.463], [0.569, 8.226, 8.668], [7.716, 4.225, 7.902], [6.313, 8.382, 3.761], [9.282, 6.948, 10.247], [5.622, 2.37, 8.56], [0.369, 0.897, 3.132], [4.963, 0.072, 10.114], [8.533, 7.997, 5.051]], "Ta": [[5.925, 0.487, 8.439], [6.642, 6.996, 5.108], [10.625, 5.114, 2.384], [4.817, 5.442, 2.354], [7.591, 3.231, 1.559], [1.509, 7.395, 7.072], [5.736, 8.873, 1.984], [0.395, 3.992, 10.168], [5.717, 3.972, 7.373], [7.966, 6.741, 0.658], [9.691, 9.689, 5.364], [3.367, 5.874, 9.782], [6.223, 7.484, 8.189], [9.583, 6.39, 5.622], [9.466, 3.419, 7.529], [9.159, 0.051, 8.53], [7.363, 1.489, 5.087], [1.557, 1.986, 1.801], [0.342, 10.155, 2.238], [0.683, 9.563, 9.92]], "Ti": [[4.337, 9.418, 9.821], [4.297, 3.032, 10.463], [1.643, 1.581, 8.415], [8.642, 5.956, 8.89]]}}, "run_times": ["melt and quench on the learned potential PET-MAD-S 1.6 (with VASP's single points, to correct its pressure), 6 runs (101 atoms): 7,502 to 13,390 s each on 4 vCPUs (AMD EPYC).", "r²SCAN+rVV10 relaxation in VASP, 6 runs (101 atoms): 641 to 2,567 s each on 16 vCPUs (AMD EPYC, Intel Xeon).", "r²SCAN response to a field in VASP, 4 runs (101 atoms): 4,491 to 5,390 s each on 16 vCPUs (AMD EPYC, Intel Xeon).", "r²SCAN+rVV10 force constants in VASP, 4 runs (101 atoms): 670 to 1,999 s each on 16 vCPUs (Intel Xeon).", "r²SCAN+rVV10 elastic constants in VASP, 6 runs (101 atoms): 1,033 to 2,485 s each on 16 vCPUs (AMD EPYC, Intel Xeon).", "HSE06 levels in VASP, 4 runs (101 atoms): 321 to 434 s each on 16 vCPUs (AMD EPYC).", "r²SCAN optical spectrum in VASP, 4 runs (101 atoms): 1,030 to 1,432 s each on 16 vCPUs (AMD EPYC).", "r²SCAN response to a field in VASP (again, by damped steps, as the Born charges had missed their sum rule) (101 atoms): 2,950 s on 16 vCPUs (Intel Xeon)."]}